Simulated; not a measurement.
{"material": "Pd2ScAl", "structure_type": "Heusler", "space_group": "Fm-3m (225)", "method": "Plane-wave PAW DFT, on a perfect, fully ordered crystal. r²SCAN, PBEsol and RPBE each relaxed it at 0 K within its space group, and searched its primitive cell for a lower electronic or magnetic state. Each keeps its own lattice. The main method is r²SCAN, whose lattice and moments any further method takes, with no such search. Spin–orbit coupling is left out unless it's named. Each film or square line is a flawless single crystal at 295 K, with the bulk's bands, and with walls that are assumed to scatter every electron diffusely. Grain boundaries, liners, surface states and confinement are left out, so the narrowest widths only show that model's limit. It's solved in the relaxation-time approximation, in which each state takes the transport time of the nearest patch of the Fermi surface in the bulk's full Boltzmann solution for scattering by phonons. A mean is over 192 evenly spread orientations, as for long grains in series.", "lab_check": "This model passed its lab check on elemental metals' films. With diffuse faces the main method differed from 16 measured rises in resistivity of thin single-crystal films, of 6 elemental metals and nearly all from one laboratory, by 39% on average (12 too low), where our limit for passing is 50%, and gave about half of the one magnet's. It differed from 12 less certain values by a factor of 1.5 on average. An earlier study of this model missed a stricter limit on more films. Lines are unchecked. No compound has a firm check.", "conventional_cell_by_method": {"r²SCAN": {"a_A": 6.3428}, "PBEsol": {"a_A": 6.3041}, "RPBE": {"a_A": 6.4423}}, "primitive_cell_in_r²SCAN": {"vectors_A": [[0.0, 3.1714, 3.1714], [3.1714, 0.0, 3.1714], [3.1714, 3.1714, 0.0]], "fractional_sites": [["Sc", 0.5, 0.5, 0.5], ["Al", 0.0, 0.0, 0.0], ["Pd", 0.25, 0.25, 0.25], ["Pd", 0.75, 0.75, 0.75]]}, "doubts": ["Some of these results are doubtful; see the notes after them."], "largest_difference_from_a_fuller_solution_on_the_Cartesian_axes_at_5_to_20_nm_percent": {"r²SCAN": 0.5, "RPBE": 0.6, "r²SCAN with spin–orbit coupling": 0.6}, "widths_nm": [2, 3, 4, 5, 7, 10, 15, 20, 30, 50], "mean_resistivity_uohm_cm": {"r²SCAN": {"bulk": 21.0, "film": [48.5, 39.5, 34.9, 32.0, 28.8, 26.3, 24.4, 23.5, 22.6, 21.9], "line": [75.2, 56.9, 47.8, 42.2, 36.0, 31.3, 27.6, 25.9, 24.2, 22.9]}, "RPBE": {"bulk": 21.5, "film": [48.8, 39.8, 35.2, 32.4, 29.1, 26.7, 24.8, 23.9, 23.1, 22.4], "line": [75.7, 57.3, 48.1, 42.6, 36.3, 31.6, 28.0, 26.3, 24.6, 23.3]}, "r²SCAN with spin–orbit coupling": {"bulk": 21.6, "film": [49.8, 40.6, 35.8, 32.9, 29.6, 27.0, 25.1, 24.2, 23.3, 22.6], "line": [76.9, 58.3, 48.9, 43.3, 36.9, 32.1, 28.4, 26.6, 24.9, 23.5]}}, "least_and_most_of_the_orientations_tried_in_r²SCAN_uohm_cm": {"film": {"5 nm": [26.5, 38.1], "10 nm": [23.8, 29.0], "20 nm": [22.4, 24.7]}, "line": {"5 nm": [31.8, 46.9], "10 nm": [26.5, 33.3], "20 nm": [23.7, 26.8]}}, "by_top_face_in_r²SCAN_uohm_cm": {"(001), with the current along [110]": {"film": {"5 nm": 27.1, "10 nm": 24.0, "20 nm": 22.5}, "line": {"5 nm": 44.0, "10 nm": 31.9, "20 nm": 26.1}}, "(001), with the current at right angles to [110]": {"film": {"5 nm": 27.1, "10 nm": 24.0, "20 nm": 22.5}, "line": {"5 nm": 44.0, "10 nm": 31.9, "20 nm": 26.1}}, "(110), with the current along [1-10]": {"film": {"5 nm": 38.1, "10 nm": 29.0, "20 nm": 24.7}, "line": {"5 nm": 44.0, "10 nm": 31.9, "20 nm": 26.1}}, "(110), with the current at right angles to [1-10]": {"film": {"5 nm": 26.5, "10 nm": 23.8, "20 nm": 22.4}, "line": {"5 nm": 31.8, "10 nm": 26.5, "20 nm": 23.7}}, "(111), with the current along [10-1]": {"film": {"5 nm": 35.7, "10 nm": 27.8, "20 nm": 24.1}, "line": {"5 nm": 44.7, "10 nm": 32.4, "20 nm": 26.4}}, "(111), with the current at right angles to [10-1]": {"film": {"5 nm": 35.7, "10 nm": 27.8, "20 nm": 24.1}, "line": {"5 nm": 43.3, "10 nm": 31.8, "20 nm": 26.1}}}, "no_result": {"PBEsol": "Its harmonic phonons have imaginary modes, of up to 1.9i meV, beside which the resistivity has no converged value. With any such modes left out, the bulk's mean came to 23.1 µΩ cm at 295 K, which may be far off."}, "mean_resistivity_of_a_10_nm_line": {"range_across_methods_as_percent_of_their_mean": 2.6, "over_copper's_in_the_same_functional": {"r²SCAN": 3.85, "RPBE": 3.64, "r²SCAN with spin–orbit coupling": 3.95}}, "mean_resistivity_of_a_5_nm_line": {"range_across_methods_as_percent_of_their_mean": 2.5, "over_copper's_in_the_same_functional": {"r²SCAN": 2.91, "RPBE": 2.76, "r²SCAN with spin–orbit coupling": 2.98}}, "notes_on_the_results": {"doubts": ["In PBEsol the program warned that its phonons hadn't converged with their meshes.", "Its lattice has imaginary harmonic phonons at 295 K in PBEsol, of up to 1.9i meV. Whether the real crystal keeps this structure wasn't calculated."]}, "run_times": ["r²SCAN relaxation of the crystal, with a search for lower electronic states, in the DFT code (4 atoms): 24 s on 32 vCPUs (AMD EPYC).", "PBEsol relaxation of the crystal, with a search for lower electronic states, in the DFT code (4 atoms): 26 s on 32 vCPUs (AMD EPYC).", "RPBE relaxation of the crystal, with a search for lower electronic states, in the DFT code (4 atoms): 25 s on 32 vCPUs (AMD EPYC).", "r²SCAN phonons and phonon-limited resistivity, in the DFT code (4 atoms): 452 s on 32 vCPUs (AMD EPYC).", "PBEsol phonons and phonon-limited resistivity, in the DFT code (4 atoms): 310 s on 32 vCPUs (AMD EPYC).", "RPBE phonons and phonon-limited resistivity, in the DFT code (4 atoms): 393 s on 32 vCPUs (AMD EPYC).", "r²SCAN with spin–orbit coupling phonons and phonon-limited resistivity, in the DFT code (4 atoms): 1,664 s on 32 vCPUs (AMD EPYC)."]}